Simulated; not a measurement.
{"formula": "ScCuSi", "space_group": "P2_1/m", "property": "Bader charges", "method": {"name": "r²SCAN, with Bader's analysis of the density", "program": "our DFT code", "known_error": "In our tests on over 100 crystals, our DFT code's and VASP's mean charges of an element differed by 0.01 e in the median, and by about 0.3 e at most, in perchlorates, where our DFT code's match a calculation with all the electrons."}, "notes": ["Sites are numbered by element in the order of the structure's list, and are given only where an element's atoms differ by 0.05 e or more.", "A Bader charge is not an oxidation state: in a salt it's usually smaller, and in an alloy it also counts how the atoms share the space.", "Our own script averages the atoms' charges, and gives any maximum of the density on a bond between two like atoms of a non-metal or metalloid to those atoms.", "Electrons between the atoms, as in an electride, count as an atom's unless the density has a maximum there."], "structure": {"cell": {"a": 6.44, "b": 3.952, "c": 10.931, "beta": 90.05}, "sites": [["Sc", "2e", 0.0022, 0.25, 0.198], ["Sc", "2e", 0.5067, 0.25, 0.1286], ["Sc", "2e", 0.663, 0.25, 0.423], ["Cu", "2e", 0.0077, 0.25, 0.5896], ["Cu", "2e", 0.1577, 0.25, 0.9578], ["Cu", "2e", 0.6569, 0.25, 0.7058], ["Si", "2e", 0.2332, 0.25, 0.4068], ["Si", "2e", 0.2792, 0.25, 0.7479], ["Si", "2e", 0.7741, 0.25, 0.9258]], "relaxed_in": "r²SCAN", "starting_structure": "a calculated one from the Alexandria database"}, "values": {"mean_charges_e": {"Sc": 1.55, "Cu": -0.43, "Si": -1.12}, "charges_of_unlike_sites_e": {"Cu1": -0.34, "Cu2": -0.52, "Cu3": -0.43, "Si1": -1.0, "Si2": -1.26, "Si3": -1.09}, "mean_basin_volumes_Å3": {"Sc": 10.9, "Cu": 14.8, "Si": 20.7}}, "ground_state": {"method": "r²SCAN", "program": "our DFT code", "energy_above_hull_meV_per_atom": 0, "magnetic_order": "none"}, "run_times": {"this_property": ["Our DFT code, r²SCAN single point with Bader charges (18 atoms, 324 k-points): 40 s on 16 vCPUs (Intel Xeon)."]}}